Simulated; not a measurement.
{"formula": "Ba2ZnRhO6", "space_group": "Fm-3m", "property": "effective masses", "method": {"name": "r²SCAN without spin–orbit coupling or phonons, as the bare bands' conductivity masses, averaged over each edge's carriers at 300 K", "program": "The DFT code and BoltzTraP2 26.3.1", "known_error": "We have no test on magnets, whose masses depend strongly on the functional."}, "notes": ["The distance to the next band is the least at one k-point, among the states within 0.1 eV of the edge.", "The masses are averaged over magnetic domains.", "The moments are held in their order, which a real crystal may have lost at 300 K. Another order, even of nearly the same energy, can halve or double a heavy mass.", "The remaining notes are on the crystal's structure and ground state.", "r²SCAN can choose the wrong magnetic order, or give one to a crystal that really has none."], "caution": "Some of these results are doubtful; see the notes after them.", "structure": {"cell": {"a": 8.07}, "sites": [["Ba", "8c", 0.25, 0.25, 0.25], ["Zn", "4a", 0, 0, 0], ["Rh", "4b", 0.5, 0.5, 0.5], ["O", "24e", 0.2595, 0, 0]], "relaxed_in": "r²SCAN", "starting_structure": "a calculated one from the Alexandria database"}, "values": {"electron_mass_mₑ": 1.8, "electron_density_of_states_mass_mₑ": 1.6, "effective_density_of_conduction_states_at_300_K_per_cm3": 5.1e+19, "distance_to_the_next_conduction_band_of_its_spin_eV": 0.29, "hole_mass_mₑ": 2.4, "hole_density_of_states_mass_mₑ": 4.0, "effective_density_of_valence_states_at_300_K_per_cm3": 2e+20, "distance_to_the_next_valence_band_of_its_spin_eV": 0.09}, "ground_state": {"method": "r²SCAN", "program": "dft", "energy_above_hull_meV_per_atom": 0, "magnetic_order": "antiferromagnetic"}, "notes_on_the_results": {"notes": ["The gap of these bands, 0.49 eV, is well under HSE06's, 1.19, but HSE06 can overstate the gaps of such compounds, so either may be the nearer.", "The real crystal may be a metal, without these band edges.", "The magnetic cell is twice as large as the crystal's primitive cell. That folds the bands, so the next band can be the same one, brought from another wavevector.", "The remaining notes are on the crystal's structure and ground state.", "Without a U, the gap in r²SCAN of a compound with moments on an open d shell can be several times too narrow.", "The ground state leaves out spin–orbit coupling, which is strong on Rh, and can change or remove the moments, and with them the order and any gap."]}, "run_times": {"this_property": ["r²SCAN single point with band energies, 5 runs (20 atoms, 150 k-points, spin-polarised): from 13 s (bands at 30 k-points) to 46 s (bands at 320 k-points) on 16 vCPUs (AMD EPYC), summing to 2.5 min.", "BoltzTraP2, band interpolation and Boltzmann transport (20 atoms, 20 bands, 352 irreducible k-points): 11 s on 4 vCPUs (Intel Xeon).", "Together these used 40 vCPU-minutes."]}}